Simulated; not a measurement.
{"series": "Guests put into the same voids of amorphous Zr₄₁Si₁₁N₄₈, in which only the guest changes", "guest": "Rh", "host": "amorphous Zr₄₁Si₁₁N₄₈", "what": "One extra Rh atom, put in turn into each cell's roomiest void and the roomiest that lies 4.5 Å or more from that, and the lowest way that was found out of the place in which it comes to rest. That can be the site of a host atom, which it has pushed away. These are single hops, often uphill or with neighbours moving too, and not a path across the film.", "method": "Plane-wave PAW DFT in our DFT code, in neutral cells at the host's own lattice, with a Gaussian smearing of 0.1 eV and no vibrational terms. r²SCAN relaxed the atoms to about 0.025 eV/Å, and ran climbing-image elastic bands to 0.06, at the one k-point (¼, ¼, ¼) and without the program's default test that a top has only one unstable direction. Its energies are single points with a search for lower electronic states, on a shifted 2×2×2 mesh, with a smooth cutoff centred on 510 eV, and are extrapolated to no smearing. PBEsol and RPBE have the same structures, scaled to the host's volume in that functional, with no relaxation or search of their own, so a very low barrier can come out negative. They start from r²SCAN's state, or for a foreign guest from V to Ni afresh, with a moment on it.", "search": "The learned potential PET-MAD-S 1.6 let the guest fall, up to six times, to any lower state that it found within 2 Å or behind a barrier under 0.3 eV. It then pulled it in up to 16 directions until it rested in a well 2 Å or more away, and relaxed up to six of those paths. r²SCAN ran up to four of the lowest. From r²SCAN's start, another learned potential then made bands to up to 32 points around the guest, and r²SCAN ran up to three of the lowest. Where r²SCAN met a lower start, both searches proposed again from there, for up to six rounds in all. r²SCAN's lowest band from the last start that moves the guest 1.8 Å or more is given, with any that ends in a well preferred. In 2 of the voids a like guest's result pointed to a much lower path or site, so its path, or its whole structure with this guest in its place, was tried too, with more rounds from any lower start. ", "definitions": "The solution energy is the cell's with the guest, less the host's and that of an atom of the guest's element. Where the host relaxed to a lower state once the guest was taken out, that state is the reference (host_settled_by_eV). The barrier is the path's top over its start, and the top over the element is the sum of those two. Any settling of the glass along the path counts in its top and end. An element's reference is its crystal, relaxed in each functional: face-centred cubic Rh. A rate is (kT/h) exp(−barrier/kT), with that prefactor assumed, for a guest that is already at the start. It ignores the hop back, and so is no rate of diffusion. Neighbours lie within 0.45 Å of the sum of the two covalent radii. Charges and volumes are Bader's, and are null where the program warned of unstable basins at or beside the guest, and for Be, whose charges proved erratic. Moments are Hirshfeld's, and in a host that is otherwise no magnet a small one on the cell alone may be an artefact. atoms_near lists those within 3.6 Å of the guest, by their x, y and z from it in Å. band is at the one k-point, and gives each image's distance of the guest from its start in Å, and its energy in eV. Of the other bands, an unfinished one was usually stopped as too high, so its top is no saddle, and one to no well ends under 0.05 eV below its top. band's_warnings are the program's own codes. estimated_change_at_a_relaxed_volume_eV comes from the pressures and the bulk modulus, and isn't included in any value.", "lab_check": "This missed its check. It rests on three loose measurements of Cu's activation energy, with a mark of 25% on average. The last probably includes the energy of solution, and our mean top over the element is 58% under it. We found no value that we could use for amorphous Ta–N, Ta–Si–N, Ti–Si–N, W–N or a carbide. In 32 scored cases in metallic glasses the same barrier was on average 53% off, and too low in all. So these single hops' barriers and rates shouldn't be taken for those of long-range diffusion. No solution energy was checked.", "known_errors": "Sites differ, so in nitrides and carbides a case's mean solution energy has a standard error of about 0.24 eV (34% of its typical size), and its mean barrier one of 0.23 eV (18%). In other hosts those are 0.16 eV (26%) and 0.18 eV (16%). A missed path leaves a barrier too high, and a missed site leaves a solution energy too high and usually its barrier too low. A settling of the glass that no run exposed counts as binding, and leaves a solution energy too low. The later rounds of the search lowered the first round's top by over 0.1 eV in 161 of 791 voids. In 5% of hops the motion across the top is chiefly the host's, so the barrier of the guest's own step may differ. In 15 cases, a search twice as hard from another seed moved 90 solution energies by a mean of 0.24 eV (31% of their mean size): 22 down and 14 up by over 0.1 eV, and at worst by 2.0. It moved 88 barriers by a mean of 0.29 eV (22% of their mean size): 22 down and 24 up by over 0.1 eV, and at worst by 2.5. It moved those 15 cases' mean barriers by a mean of 0.16 eV (12% of their mean size). Going from the one k-point to the mesh moved 1309 barriers of voids and vacancies by a mean of 0.05 eV (5% of their mean size), and a 3×3×3 mesh then moved 16 voids' barriers by a mean of 0.02 eV (1% of their mean size). VASP's r²SCAN, on the same structures, differed from 23 barriers by a mean of 0.005 eV (0.5% of their mean size). The test of a top's order left 13 voids' barriers unchanged, 12 of them in metallic glasses. Three more, in trial cells of nitrides, gave no comparison, as the repeat found a lower start. No larger cell was tried.", "the_host": {"cells": "3 periodic cells with no surface, chosen from four or five for a low energy and no strong Bragg peak, though so small a cell can be partly ordered or demixed. Learned potentials quenched them from the melt (NEP89, under 1 GPa, at about 100 and 500 K/ps; PET-MAD-S 1.6 at about 200 K/ps), with springs to keep hot anions from pairing. The learned PET-MAD-S 1.6 annealed each briefly and kept whichever of 430 or more local disturbances, swaps of unlike atoms among them, lowered it, and r²SCAN relaxed it to about zero stress. Such a glass can still settle further, and a deposited film can be more porous, less pure or crystalline.", "atoms_in_a_cell": {"N": 54, "Si": 12, "Zr": 46}, "in_r²SCAN_without_spin": {"density_g_cm3": 5.44, "one_cell's_rough_bulk_modulus_GPa": 140, "states_at_the_Fermi_level_per_eV_and_atom": 0.15}}, "over_the_voids": {"solution_energy_eV": {"count": 6, "mean": {"r²SCAN": -0.37, "PBEsol": -0.42, "RPBE": -0.2}, "r²SCAN's_range": [-1.34, 0.42], "r²SCAN's_standard_error": 0.29, "methods'_agreement_beyond_0.05_eV": {"on_each_member's_sign": {"agree": 3, "disagree": 1, "too_close_to_tell": 2}, "on_each_pair's_order": {"agree": 13, "disagree": 1, "too_close_to_tell": 1}}}, "barrier_eV": {"count": 6, "mean": {"r²SCAN": 1.15, "PBEsol": 1.16, "RPBE": 1.11}, "r²SCAN's_range": [0.47, 1.87], "r²SCAN's_standard_error": 0.21, "methods'_agreement_beyond_0.05_eV": {"on_each_member's_sign": {"agree": 6, "disagree": 0}, "on_each_pair's_order": {"agree": 15, "disagree": 0}}}, "top_over_the_element_eV": {"count": 6, "mean": {"r²SCAN": 0.78, "PBEsol": 0.75, "RPBE": 0.91}, "r²SCAN's_range": [1.7], "r²SCAN's_standard_error": 0.24, "methods'_agreement_beyond_0.05_eV": {"on_each_member's_sign": {"agree": 6, "disagree": 0}, "on_each_pair's_order": {"agree": 13, "disagree": 1, "too_close_to_tell": 1}}}}, "voids": [{"cell": 1, "solution_energy_eV": {"r²SCAN": 0.42, "PBEsol": 0.29, "RPBE": 0.61}, "barrier_eV": {"r²SCAN": 1.28, "PBEsol": 1.31}, "top_over_the_element_eV": {"r²SCAN": 1.7, "PBEsol": 1.6, "RPBE": 1.9}, "end_over_start_eV": {"r²SCAN": 0.1, "PBEsol": 0.03, "RPBE": -0.02}, "log10_of_the_hop's_rate_per_s": {"100 °C": {"r²SCAN": -4.4, "PBEsol": -4.9, "RPBE": -4.5, "spread": 0.5}, "400 °C": {"r²SCAN": 3.6, "PBEsol": 3.3, "RPBE": 3.5, "spread": 0.3}}, "in_r²SCAN": {"start's_distance_from_the_void_Å": 0.4, "at_the_start": {"neighbours": {"N": {"count": 3, "shortest_Å": 2.11, "mean_Å": 2.18}, "Zr": {"count": 7, "shortest_Å": 2.72, "mean_Å": 2.91}}, "charge_e": -0.37, "volume_Å³": 20.3, "moment_μB": 0.0}, "host_atoms_displaced_over_1_Å_at_the_start": {}, "rise_in_the_cell's_pressure_on_insertion_GPa": 0.31, "estimated_change_at_a_relaxed_volume_eV": {"solution_energy": 0.0, "barrier": 0.0}, "at_the_top": {"neighbours": {"N": {"count": 3, "shortest_Å": 2.16, "mean_Å": 2.32}, "Si": {"count": 1, "shortest_Å": 2.83, "mean_Å": 2.83}, "Zr": {"count": 6, "shortest_Å": 2.6, "mean_Å": 2.91}}, "charge_e": -0.5, "volume_Å³": 21.3, "moment_μB": 0.0, "atoms_near": "N -0.07 -1.78 1.22; N -2.15 1.00 0.08; N 0.76 -1.73 -1.51; Zr -1.91 -0.59 1.66; Zr 2.00 -1.53 0.86; Zr -0.70 2.59 0.29; Si 0.09 1.16 2.58; Zr 2.04 -0.16 -2.13; Zr -0.77 -3.00 -0.38; N 3.32 0.33 -0.53; N -2.70 -2.05 0.11; Zr -2.53 1.22 -1.99"}, "moving_most_across_the_top": "the guest", "at_the_end": {"neighbours": {"N": {"count": 3, "shortest_Å": 2.07, "mean_Å": 2.23}, "Si": {"count": 1, "shortest_Å": 2.27, "mean_Å": 2.27}, "Zr": {"count": 6, "shortest_Å": 2.67, "mean_Å": 2.93}}, "charge_e": null, "moment_μB": 0.0}, "jump_Å": 3.48, "neighbours_left_behind": 7, "other_atoms_that_moved_over_1_Å": [], "band": [[0.0, 0.0], [0.3, 0.42], [0.9, 1.29], [1.4, 1.09], [1.9, 0.59], [2.3, 0.31], [2.4, 0.3], [2.5, 0.64], [2.9, 0.84], [3.4, 0.15], [3.5, 0.13]], "other_bands'_tops_eV": ["1.29", "1.30", "1.30", "1.30"], "moved_with_spin": false, "rise_in_the_cell's_pressure_from_start_to_top_GPa": -0.17}}, {"cell": 1, "solution_energy_eV": {"r²SCAN": 0.13, "PBEsol": -0.04, "RPBE": 0.27}, "barrier_eV": {"r²SCAN": 1.08, "PBEsol": 1.09, "RPBE": 1.08}, "top_over_the_element_eV": {"r²SCAN": 1.21, "PBEsol": 1.05, "RPBE": 1.35}, "end_over_start_eV": {"r²SCAN": -0.04, "PBEsol": -0.01, "RPBE": 0.07}, "log10_of_the_hop's_rate_per_s": {"100 °C": {"r²SCAN": -1.7, "PBEsol": -1.8, "RPBE": -1.7, "spread": 0.1}, "400 °C": {"r²SCAN": 5.1, "PBEsol": 5.0, "RPBE": 5.1, "spread": 0.1}}, "in_r²SCAN": {"start's_distance_from_the_void_Å": 2.2, "at_the_start": {"neighbours": {"N": {"count": 2, "shortest_Å": 2.01, "mean_Å": 2.04}, "Zr": {"count": 7, "shortest_Å": 2.59, "mean_Å": 2.88}}, "charge_e": -0.56, "volume_Å³": 20.7, "moment_μB": 0.0, "atoms_near": "N -1.92 -0.19 -0.53; N 1.86 0.04 0.93; Zr 2.07 1.02 -1.17; Zr -2.02 0.64 1.59; Zr 0.58 -1.54 2.10; N 0.22 0.19 -2.86; Zr -1.41 1.45 -2.09; Zr 1.50 1.89 1.88; Zr -1.41 -1.59 -2.29; Zr -2.17 -2.24 0.61; Si 0.38 3.11 -0.63; N -1.56 -1.22 2.54; N -0.50 1.79 2.63"}, "host_atoms_displaced_over_1_Å_at_the_start": {}, "rise_in_the_cell's_pressure_on_insertion_GPa": 0.65, "estimated_change_at_a_relaxed_volume_eV": {"solution_energy": -0.01, "barrier": 0.01}, "at_the_top": {"neighbours": {"N": {"count": 1, "shortest_Å": 2.24, "mean_Å": 2.24}, "Zr": {"count": 7, "shortest_Å": 2.62, "mean_Å": 2.89}}, "charge_e": -0.82, "volume_Å³": 21.1, "moment_μB": 0.3, "cell's_moment_μB": 0.6, "moment's_size_in_each_method_μB": {"r²SCAN": 0.3, "PBEsol": 0.0, "RPBE": 0.1}}, "moving_most_across_the_top": "the guest", "at_the_end": {"neighbours": {"N": {"count": 2, "shortest_Å": 2.12, "mean_Å": 2.19}, "Si": {"count": 2, "shortest_Å": 2.42, "mean_Å": 2.65}, "Zr": {"count": 5, "shortest_Å": 2.54, "mean_Å": 2.89}}, "charge_e": -0.67, "volume_Å³": 21.4, "moment_μB": 0.0}, "jump_Å": 3.21, "neighbours_left_behind": 6, "other_atoms_that_moved_over_1_Å": [], "band": [[0.0, 0.0], [0.3, 0.12], [0.8, 0.54], [1.3, 0.76], [1.7, 1.06], [1.9, 0.46], [2.1, 0.42], [2.4, 0.63], [2.9, 0.16], [3.2, -0.11]], "other_bands'_tops_eV": ["1.06", "1.07", "1.23 (unfinished)", "1.62 (unfinished)"], "moved_with_spin": false, "rise_in_the_cell's_pressure_from_start_to_top_GPa": -0.66}}, {"cell": 2, "solution_energy_eV": {"r²SCAN": -1.11, "PBEsol": -1.15, "RPBE": -0.92}, "barrier_eV": {"r²SCAN": 1.87, "PBEsol": 1.79, "RPBE": 1.7}, "top_over_the_element_eV": {"r²SCAN": 0.75, "PBEsol": 0.64, "RPBE": 0.78}, "end_over_start_eV": {"r²SCAN": 1.17, "PBEsol": 1.17, "RPBE": 1.22}, "log10_of_the_hop's_rate_per_s": {"100 °C": {"r²SCAN": -12.3, "PBEsol": -11.3, "RPBE": -10.1, "spread": 2.2}, "400 °C": {"r²SCAN": -0.8, "PBEsol": -0.3, "RPBE": 0.4, "spread": 1.2}}, "in_r²SCAN": {"start's_distance_from_the_void_Å": 1.2, "at_the_start": {"neighbours": {"N": {"count": 1, "shortest_Å": 2.18, "mean_Å": 2.18}, "Si": {"count": 2, "shortest_Å": 2.31, "mean_Å": 2.32}, "Zr": {"count": 6, "shortest_Å": 2.76, "mean_Å": 3.04}}, "charge_e": -1.05, "volume_Å³": 22.2, "moment_μB": 0.0, "cell's_moment_μB": 0.7}, "host_atoms_displaced_over_1_Å_at_the_start": {}, "rise_in_the_cell's_pressure_on_insertion_GPa": 0.26, "estimated_change_at_a_relaxed_volume_eV": {"solution_energy": 0.0, "barrier": -0.01}, "at_the_top": {"neighbours": {"N": {"count": 1, "shortest_Å": 2.23, "mean_Å": 2.23}, "Si": {"count": 1, "shortest_Å": 2.28, "mean_Å": 2.28}, "Zr": {"count": 3, "shortest_Å": 2.59, "mean_Å": 2.74}}, "charge_e": -0.95, "volume_Å³": 24.9, "moment_μB": 0.0, "cell's_moment_μB": 0.5, "atoms_near": "N 1.43 -0.17 1.70; Si -1.15 0.65 -1.86; Zr 1.96 -1.69 0.13; Zr -1.74 1.83 0.77; N -2.25 0.20 1.93; Zr 1.34 2.05 1.73; Si -0.06 -2.93 -1.16; Si 1.12 -1.45 2.85; N 3.41 0.10 -0.25; N -0.88 2.26 -2.57"}, "moving_most_across_the_top": "the guest", "at_the_end": {"neighbours": {"N": {"count": 3, "shortest_Å": 2.23, "mean_Å": 2.3}, "Si": {"count": 1, "shortest_Å": 2.4, "mean_Å": 2.4}, "Zr": {"count": 6, "shortest_Å": 2.59, "mean_Å": 2.91}}, "charge_e": -0.77, "volume_Å³": 20.8, "moment_μB": 0.0, "cell's_moment_μB": 0.7}, "jump_Å": 3.97, "neighbours_left_behind": 7, "other_atoms_that_moved_over_1_Å": [], "band": [[0.0, 0.0], [0.4, 0.3], [0.5, 0.34], [1.4, 0.67], [1.7, 1.28], [2.3, 1.67], [2.9, 1.86], [3.4, 1.66], [4.0, 1.11], [4.0, 1.28], [4.0, 1.2]], "band's_warnings": ["neb_end_point"], "other_bands'_tops_eV": ["2.16", "2.52 (unfinished)", "2.57 (unfinished)", "2.06 (unfinished)"], "moved_with_spin": false, "rise_in_the_cell's_pressure_from_start_to_top_GPa": 0.21}}, {"cell": 2, "solution_energy_eV": {"r²SCAN": -0.3, "PBEsol": -0.02, "RPBE": 0.0}, "barrier_eV": {"r²SCAN": 0.73, "PBEsol": 0.72, "RPBE": 0.7}, "top_over_the_element_eV": {"r²SCAN": 0.43, "PBEsol": 0.71, "RPBE": 0.7}, "end_over_start_eV": {"r²SCAN": 0.34, "PBEsol": 0.29, "RPBE": 0.33}, "log10_of_the_hop's_rate_per_s": {"100 °C": {"r²SCAN": 3.1, "PBEsol": 3.1, "RPBE": 3.4, "spread": 0.3}, "400 °C": {"r²SCAN": 7.7, "PBEsol": 7.7, "RPBE": 7.9, "spread": 0.2}}, "in_r²SCAN": {"start's_distance_from_the_void_Å": 0.2, "at_the_start": {"neighbours": {"Si": {"count": 3, "shortest_Å": 2.31, "mean_Å": 2.41}, "Zr": {"count": 3, "shortest_Å": 2.75, "mean_Å": 2.81}}, "charge_e": -1.17, "volume_Å³": 22.9, "moment_μB": 0.0, "atoms_near": "Si -0.93 0.08 -2.12; Si -0.42 2.32 -0.61; Si -0.81 -1.32 1.93; Zr -1.67 1.24 1.80; Zr 2.62 0.79 0.35; Zr 1.63 -2.29 0.83; N 2.19 -0.49 1.89; N 2.50 -1.39 -0.97; N -1.35 1.83 -2.09; N -1.73 2.82 0.49; N -2.33 -1.03 -2.21; N 0.12 1.75 3.02; N -3.53 0.35 0.52"}, "host_atoms_displaced_over_1_Å_at_the_start": {"N": 1}, "rise_in_the_cell's_pressure_on_insertion_GPa": 0.47, "estimated_change_at_a_relaxed_volume_eV": {"solution_energy": -0.01, "barrier": -0.01}, "at_the_top": {"neighbours": {"N": {"count": 1, "shortest_Å": 2.24, "mean_Å": 2.24}, "Si": {"count": 2, "shortest_Å": 2.26, "mean_Å": 2.34}, "Zr": {"count": 4, "shortest_Å": 2.61, "mean_Å": 3.02}}, "charge_e": -1.02, "volume_Å³": 24.5, "moment_μB": 0.0, "cell's_moment_μB": 0.6, "atoms_near": "N 1.58 -1.58 0.20; Si -1.89 -0.08 -1.23; Si -1.27 2.04 0.37; Zr 1.90 0.62 1.68; N 2.27 1.48 -0.43; Zr 2.38 -0.53 -1.52; N -2.35 1.64 -1.05; Zr 0.73 -2.37 2.02; Zr 0.66 -3.11 -1.15; N 1.34 -0.68 3.13; N -3.17 -1.28 -1.05"}, "moving_most_across_the_top": "the guest", "at_the_end": {"neighbours": {"N": {"count": 1, "shortest_Å": 2.19, "mean_Å": 2.19}, "Si": {"count": 2, "shortest_Å": 2.33, "mean_Å": 2.34}, "Zr": {"count": 5, "shortest_Å": 2.61, "mean_Å": 3.07}}, "charge_e": -0.96, "volume_Å³": 23.3, "moment_μB": 0.0, "cell's_moment_μB": 0.5}, "jump_Å": 2.13, "neighbours_left_behind": 3, "other_atoms_that_moved_over_1_Å": [], "band": [[0.0, 0.0], [0.3, 0.16], [0.7, 0.5], [1.1, 0.61], [1.5, 0.72], [1.8, 0.49], [2.1, 0.36]], "other_bands'_tops_eV": ["0.72", "0.72", "1.33", "3.12", "1.69 (unfinished)"], "moved_with_spin": false, "rise_in_the_cell's_pressure_from_start_to_top_GPa": 0.2}}, {"cell": 3, "took_the_site_of_a_host_atom": "Si", "solution_energy_eV": {"r²SCAN": -1.34, "PBEsol": -1.49, "RPBE": -1.22}, "barrier_eV": {"PBEsol": 1.57, "RPBE": 1.39}, "top_over_the_element_eV": {"PBEsol": 0.08, "RPBE": 0.16}, "end_over_start_eV": {"PBEsol": 1.38, "RPBE": 1.3}, "log10_of_the_hop's_rate_per_s": {"100 °C": {"r²SCAN": -7.0, "PBEsol": -8.3, "RPBE": -5.8, "spread": 2.5}, "400 °C": {"r²SCAN": 2.1, "PBEsol": 1.4, "RPBE": 2.8, "spread": 1.4}}, "in_r²SCAN": {"start's_distance_from_the_void_Å": 3.9, "at_the_start": {"neighbours": {"Si": {"count": 4, "shortest_Å": 2.3, "mean_Å": 2.44}, "Zr": {"count": 5, "shortest_Å": 2.71, "mean_Å": 3.03}}, "charge_e": -1.72, "volume_Å³": 23.3, "moment_μB": 0.0, "cell's_moment_μB": 0.7, "atoms_near": "Si 0.79 -2.14 0.31; Si 1.28 1.49 -1.23; Si -0.90 1.09 -2.10; Si -0.49 2.56 0.08; Zr -2.20 -1.46 -0.61; Zr -1.23 -0.68 2.41; Zr 1.21 1.65 2.19; Zr 1.56 -1.30 -2.33; N 0.57 0.04 3.34; N 0.96 -3.08 -1.15; Zr 3.53 0.28 -0.03; N 2.52 0.87 -2.34; N 0.59 -2.96 1.88"}, "host_atoms_displaced_over_1_Å_at_the_start": {"Si": 2}, "rise_in_the_cell's_pressure_on_insertion_GPa": 0.94, "estimated_change_at_a_relaxed_volume_eV": {"solution_energy": -0.03, "barrier": -0.05}, "at_the_top": {"neighbours": {"N": {"count": 1, "shortest_Å": 2.31, "mean_Å": 2.31}, "Si": {"count": 2, "shortest_Å": 2.26, "mean_Å": 2.28}, "Zr": {"count": 6, "shortest_Å": 2.69, "mean_Å": 2.96}}, "charge_e": -1.61, "volume_Å³": 23.9, "moment_μB": 0.0}, "moving_most_across_the_top": "the guest", "at_the_end": {"neighbours": {"N": {"count": 1, "shortest_Å": 2.18, "mean_Å": 2.18}, "Si": {"count": 2, "shortest_Å": 2.31, "mean_Å": 2.35}, "Zr": {"count": 6, "shortest_Å": 2.54, "mean_Å": 2.98}}, "charge_e": -1.48, "volume_Å³": 23.4, "moment_μB": 0.0, "cell's_moment_μB": 0.5}, "jump_Å": 2.31, "neighbours_left_behind": 4, "other_atoms_that_moved_over_1_Å": ["N 1.0"], "band": [[0.0, 0.0], [0.0, 0.06], [0.0, 0.13], [0.1, 0.3], [0.3, 0.54], [0.7, 1.15], [1.3, 1.47], [1.7, 1.34], [2.1, 1.31], [2.3, 1.29]], "other_bands'_tops_eV": ["1.47", "1.47", "1.47", "1.90", "1.90 (unfinished)", "1.92 (unfinished)"], "moved_with_spin": false, "rise_in_the_cell's_pressure_from_start_to_top_GPa": 0.54}}, {"cell": 3, "solution_energy_eV": {"r²SCAN": -0.01, "PBEsol": -0.09, "RPBE": 0.07}, "barrier_eV": {"r²SCAN": 0.47, "PBEsol": 0.49, "RPBE": 0.52}, "top_over_the_element_eV": {"r²SCAN": 0.46, "PBEsol": 0.4, "RPBE": 0.59}, "end_over_start_eV": {"r²SCAN": 0.39, "PBEsol": 0.41, "RPBE": 0.43}, "log10_of_the_hop's_rate_per_s": {"100 °C": {"r²SCAN": 6.5, "PBEsol": 6.2, "RPBE": 5.9, "spread": 0.6}, "400 °C": {"r²SCAN": 9.6, "PBEsol": 9.4, "RPBE": 9.3, "spread": 0.3}}, "host_settled_by_eV": {"r²SCAN": 0.12}, "in_r²SCAN": {"start's_distance_from_the_void_Å": 0.4, "at_the_start": {"neighbours": {"N": {"count": 1, "shortest_Å": 2.25, "mean_Å": 2.25}, "Si": {"count": 1, "shortest_Å": 2.38, "mean_Å": 2.38}, "Zr": {"count": 8, "shortest_Å": 2.62, "mean_Å": 3.06}}, "charge_e": -0.92, "volume_Å³": 21.9, "moment_μB": 0.0, "atoms_near": "N -0.16 1.75 -1.39; Si 0.07 -1.44 1.89; Zr -2.30 -1.09 0.60; N -1.97 -1.32 -1.54; Zr 1.16 2.58 0.03; Zr -0.20 -0.09 -2.86; N -0.56 2.66 1.36; Zr 2.56 -0.52 1.59; Zr -2.06 2.29 -0.16; N 2.78 1.31 0.67; Zr -1.24 1.15 2.73; Zr -0.50 -2.89 -1.44; N 2.88 -1.70 -0.13; N 1.93 0.08 -2.80; N -3.22 0.88 0.97; Zr 3.25 0.31 -1.27"}, "host_atoms_displaced_over_1_Å_at_the_start": {"N": 1}, "rise_in_the_cell's_pressure_on_insertion_GPa": 0.42, "estimated_change_at_a_relaxed_volume_eV": {"solution_energy": -0.01, "barrier": -0.02}, "at_the_top": {"neighbours": {"N": {"count": 2, "shortest_Å": 2.16, "mean_Å": 2.34}, "Si": {"count": 1, "shortest_Å": 2.24, "mean_Å": 2.24}, "Zr": {"count": 7, "shortest_Å": 2.6, "mean_Å": 3.07}}, "charge_e": -0.95, "volume_Å³": 22.5, "moment_μB": 0.0}, "moving_most_across_the_top": "the guest", "at_the_end": {"neighbours": {"N": {"count": 2, "shortest_Å": 2.17, "mean_Å": 2.19}, "Si": {"count": 1, "shortest_Å": 2.23, "mean_Å": 2.23}, "Zr": {"count": 5, "shortest_Å": 2.55, "mean_Å": 2.83}}, "charge_e": -0.91, "volume_Å³": 22.2, "moment_μB": 0.0}, "jump_Å": 2.11, "neighbours_left_behind": 6, "other_atoms_that_moved_over_1_Å": [], "band": [[0.0, 0.0], [0.1, 0.05], [0.5, 0.25], [1.1, 0.28], [1.5, 0.2], [1.9, 0.45], [2.1, 0.35]], "other_bands'_tops_eV": ["0.45", "0.57", "0.57", "0.57", "0.72 (unfinished)", "0.74 (unfinished)"], "moved_with_spin": false, "rise_in_the_cell's_pressure_from_start_to_top_GPa": 0.34}}], "run_times": ["a search for paths on the learned potential PET-MAD-S 1.6 (113 atoms): 2,027 s on 16 vCPUs (AMD EPYC).", "r²SCAN relaxations and elastic bands in our DFT code, for a guest in a void, 6 runs (113 atoms): 718 to 1,064 s each on 16 vCPUs (AMD EPYC).", "searches for saddles and their ends with a learned potential, and not DFT, 8 runs (113 atoms): 55 to 141 s each on one shared H100.", "r²SCAN relaxations and elastic bands in our DFT code, for a guest in a void, 8 runs (113 atoms): 52 to 83 s each on one H200.", "searches for lower electronic states, and single points in r²SCAN, PBEsol and RPBE, in our DFT code, 8 runs (112 to 113 atoms): 25 to 110 s each on one H200.", "r²SCAN relaxations and elastic bands in our DFT code, for a guest in a void, 6 runs (113 atoms): 27 to 75 s each on one H100.", "a search for paths on the learned potential PET-MAD-S 1.6, 4 runs (113 atoms): 607 to 3,269 s each on 4 vCPUs (AMD EPYC, Intel Xeon).", "searches for lower electronic states, and single points in r²SCAN, PBEsol and RPBE, in our DFT code, 2 runs (113 atoms): 110 to 124 s each on one H100.", "r²SCAN relaxation of an element's crystal in our DFT code (1 atoms): 9 s on 8 vCPUs (AMD EPYC).", "PBEsol relaxation of an element's crystal in our DFT code (1 atoms): 7 s on 8 vCPUs (AMD EPYC).", "RPBE relaxation of an element's crystal in our DFT code (1 atoms): 9 s on 8 vCPUs (AMD EPYC)."]}